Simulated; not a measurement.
{"formula": "CsFeCrCl6", "space_group": "C2", "property": "effective masses", "method": {"name": "r²SCAN+U+rVV10 without spin–orbit coupling or phonons, as the bare bands' conductivity masses, averaged over each edge's carriers at 300 K", "program": "The DFT code and BoltzTraP2 26.3.1"}, "notes": ["A carrier's mass is the harmonic mean over directions.", "The distance to the next band is the least at one k-point, among the states within 0.1 eV of the edge.", "The moments are held in their order, which a real crystal may have lost at 300 K. Another order, even of nearly the same energy, can halve or double a heavy mass.", "Values are capped at 50 mₑ. A heavier mass is only rough, and the interpolation's noise can make it far too light.", "These masses can depend strongly on the U, and with the same U two codes differed by a quarter in one of our tests. Real carriers in such a crystal may hop as small polarons, which are left out.", "The remaining notes are on the crystal's structure and ground state.", "The crystal's structure is within 0.1 Å of space group P312.", "In our tests on five chlorides and bromides, the gap in r²SCAN with a U was up to 1.5 eV too narrow.", "r²SCAN+U+rVV10 can choose the wrong magnetic order, or give one to a crystal that really has none.", "With a U, an order of the d orbitals can distort a crystal far more than it really does."], "caution": "Some of these results are doubtful; see the notes after them.", "values": {"electron_mass_mₑ": 39, "electron_masses_by_direction_mₑ": {"at 13° from [10−1]": 22, "along b": "over 50", "along [101]": "over 50"}, "electron_density_of_states_mass_mₑ": 13, "effective_density_of_conduction_states_at_300_K_per_cm3": 1.1e+21, "distance_to_the_next_conduction_band_of_its_spin_eV": 0.01, "hole_mass_mₑ": 28, "hole_masses_by_direction_mₑ": {"along a": 9.6, "along c": "over 50", "along b": "over 50"}, "hole_density_of_states_mass_mₑ": 14, "effective_density_of_valence_states_at_300_K_per_cm3": 1.3e+21, "distance_to_the_next_valence_band_of_its_spin_eV": 0.66}, "structure": {"cell": {"a": 6.259, "b": 10.855, "c": 7.801, "beta": 90.07}, "sites": [["Cs", "2a", 0, 0, 0], ["Fe", "2b", 0, 0.3328, 0.5], ["Cr", "2b", 0, 0.6669, 0.5], ["Cl", "4c", 0.1352, 0.5068, 0.6744], ["Cl", "4c", 0.1699, 0.813, 0.6765], ["Cl", "4c", 0.1915, 0.178, 0.6737]], "relaxed_in": "r²SCAN+U+rVV10 (U = 2.5 eV on Fe and 1 eV on Cr)", "starting_structure": "a calculated one from the Alexandria database"}, "ground_state": {"method": "r²SCAN+U+rVV10", "program": "dft", "energy_above_hull_meV_per_atom": 40, "magnetic_order": "antiferromagnetic"}, "notes_on_the_results": {"notes": ["Electrons: 22.1 mₑ at 13° from [10−1], 60 along b and 69 along [101], with a harmonic mean of 39.3. Their density-of-states mass, with all bands and valleys, is 12.7 mₑ. At the edge's own wavevector, the next band of its spin lies 0.09 eV higher. Among the states within 0.1 eV of the edge, that vertical distance falls to about 0.01 eV.", "Holes: 9.61 mₑ along a, 990 along c and 1100 along b, with a harmonic mean of 28.3. Their density-of-states mass, with all bands and valleys, is 14.1 mₑ. At the edge's own wavevector, the next band of its spin lies 0.81 eV lower. Among the states within 0.1 eV of the edge, that vertical distance falls to about 0.66 eV.", "The magnetic cell is twice as large as the crystal's primitive cell. That folds the bands, so the next band can be the same one, brought from another wavevector.", "The remaining notes are on the crystal's structure and ground state.", "The crystal's relaxation began in space group P312 with 9 atoms in the primitive cell, and didn't keep that symmetry."], "on_the_method": {"known_error": "We have no test on magnets or on bands as narrow as its electrons' and holes', whose masses depend strongly on the functional and the U, and whose real carriers often hop as small polarons."}}, "run_times": {"this_property": ["r²SCAN+U+rVV10 single point with band energies, 5 runs (18 atoms, 72 k-points, spin-polarised): from 17 s (bands at 34 k-points) to 4.5 min (bands at 320 k-points) on 16 vCPUs, summing to 9.3 min.", "BoltzTraP2, band interpolation and Boltzmann transport (18 atoms, 6 bands, 76 irreducible k-points): 3 s on 4 vCPUs (Intel Xeon).", "Together these used 2.5 vCPU-hours."]}}